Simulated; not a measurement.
{"material": "Ni₃Sb on Si(001)", "family": "metallic compounds on silicon and germanium", "design": {"semiconductor": "Si", "face": "(001)", "contact": "Ni3Sb"}, "name": "Ni₃Sb on Si(001)", "semiconductor": "Si", "semiconductor_face": "(001)", "contact": "Ni3Sb", "contact_structure": "relaxed from COD 1537947", "contact_space_group": "Pmmn", "spin": "none, so any magnetic order is left out", "terminating_element": null, "segregated_element": null, "method": "Periodic cells of alternating semiconductor and contact, each with two interfaces and its own orientation of the contact, which takes the strain. The learned potential PET-MAD chose each cell's endings and arrangement. Our DFT code then relaxed all but the semiconductor's middle in r²SCAN (PAW, 480 eV). A barrier joins r²SCAN's Fermi level to the bulk's HSE06 band edges through the electrostatic potential in that middle, with spin–orbit coupling in the valence edge. It and the interface energy are means of the cell's two interfaces. The interface energy is against the bulk semiconductor and the strained contact, whose strain energy is the learned potential's, at the chemical potentials given, which are in the middle of any range that is left free, and against the pure element for any added atoms. That with no reservoir has each cell at the potentials that favour it least, of those that the two crystals allow. A relaxation has settled once its forces are under 0.12 eV/Å and the next step promises under 0.03 eV, or once they are under 0.35 eV/Å and two steps have gained under 0.03 eV.", "check_against_measurements": {"summary": "This method failed its comparison with measurements on such contacts. Against published barriers of 12 compound contacts on Si and Ge, half of them sputtered nitrides and most with one reading, it was 0.30 eV off (root mean square). The difference between two contacts was 0.36 eV off, which is worse than the 0.26 eV of predicting none, and had the right sign in only 7 of 18 pairs that differ by 0.2 eV or more. Three of the nitrides, including the worst miss, had an amorphous layer at the interface, which the calculation lacks, but it fails without them too. SiGe and interface energies are unchecked. So these values are this method's, and aren't known to be a real contact's.", "properties": {}}, "notes": ["every interface is clean and at 0 K; the search lets the outer 3 to 4 Å of each crystal mix, which for a reactive metal can take up most or all of the contact, as that may be only 11 Å thick", "the search is short and can miss the lowest arrangement, and the barriers have no image lowering or band bending", "the k-mesh is shifted to leave out the zone's centre, so states at a band's very edge aren't sampled; a negative barrier means that the Fermi level lies in the band, and its size is rough", "VASP supplied the band edges' small steps from the k-mesh to the true extrema, and the spin–orbit shift"], "caution": "Some of these results are doubtful; see the notes after them.", "electron_barrier_eV": 0.53, "hole_barrier_eV": 0.59, "hse06_band_gap_eV": 1.12, "interface_energy_J_per_m2": -0.6, "interface_energy_with_no_reservoir_J_per_m2": -0.49, "values_are": "means over the cells", "cells_without_a_result": 0, "barrier_standard_error_eV": 0.07, "barrier_standard_error_is": "from the 0.14 eV by which such a contact's cells usually scatter", "chemical_potentials_against_the_elements_eV": {"Si": 0.0, "Ni": -0.07, "Sb": -0.2}, "cells": [{"contact_face": "(001)", "contact_strains_percent": [4.1, -4.7], "area_angstrom2": 88.8, "formula": "Ni91Sb24Si108", "electron_barrier_eV": 0.58, "hole_barrier_eV": 0.54, "interface_energy_J_per_m2": -0.79, "depth_of_the_deepest_atom_whose_bonding_differs_from_the_bulks_angstrom": 4.2, "k_mesh": [4, 4, 1], "largest_force_eV_per_angstrom": 0.073, "relaxation_settled": true, "thickest_mixed_layer_angstrom": 3.6, "contact_atoms": 115, "contact_atoms_over_3.6_angstrom_from_the_semiconductors": 61, "structure_from_the_learned_potential": {"lattice_angstrom": [[3.846, 7.693, 0.0], [-7.693, 7.693, 0.0], [3.097, -1.417, 39.72]], "species": ["Sb", "Sb", "Sb", "Sb", "Ni", "Ni", "Ni", "Ni", "Ni", "Si", "Ni", "Si", "Ni", "Ni", "Ni", "Si", "Ni", "Ni", "Si", "Si", "Si", "Ni", "Ni", "Ni", "Ni", "Si", "Ni", "Si", "Si", "Ni", "Si", "Si", "Si", "Ni", "Ni", "Ni", "Ni", "Ni", "Si", "Si", "Si", "Si", "Si", "Si", "Si", "Si", "Si", "Si", "Si", "Si", "Si", "Si", "Si", "Si", "Si", "Si", "Si", "Si", "Si", "Si", "Si", "Si", "Si", "Si", "Si", "Si", "Si", "Si", "Si", "Si", "Si", "Si", "Si", "Si", "Si", "Si", "Si", "Si", "Si", "Si", "Si", "Si", "Si", "Si", "Si", "Si", "Si", "Si", "Si", "Si", "Si", "Si", "Si", "Si", "Si", "Si", "Si", "Si", "Si", "Si", "Si", "Si", "Si", "Si", "Si", "Si", "Si", "Si", "Si", "Si", "Si", "Si", "Si", "Si", "Si", "Si", "Si", "Si", "Si", "Si", "Si", "Si", "Ni", "Si", "Ni", "Si", "Si", "Si", "Ni", "Ni", "Ni", "Si", "Ni", "Ni", "Ni", "Ni", "Si", "Si", "Ni", "Si", "Ni", "Si", "Si", "Ni", "Ni", "Ni", "Si", "Si", "Ni", "Ni", "Ni", "Ni", "Ni", "Ni", "Ni", "Sb", "Sb", "Sb", "Sb", "Ni", "Ni", "Ni", "Ni", "Sb", "Sb", "Sb", "Sb", "Ni", "Ni", "Ni", "Ni", "Ni", "Ni", "Ni", "Ni", "Ni", "Ni", "Ni", "Ni", "Ni", "Ni", "Ni", "Ni", "Sb", "Sb", "Sb", "Sb", "Ni", "Ni", "Ni", "Ni", "Ni", "Ni", "Ni", "Ni", "Sb", "Sb", "Sb", "Sb", "Ni", "Ni", "Ni", "Ni", "Ni", "Ni", "Ni", "Ni", "Ni", "Ni", "Ni", "Ni", "Ni", "Ni", "Ni", "Ni", "Sb", "Sb", "Sb", "Sb", "Ni", "Ni", "Ni", "Ni"], "cartesian_positions_angstrom": [[-4.189, 8.1, -15.025], [0.812, 6.163, -14.968], [-1.168, 2.305, -14.727], [-2.481, 11.905, -14.7], [0.239, 11.302, -14.355], [-1.42, 5.201, -14.056], [-5.799, 6.522, -13.875], [-1.73, 9.58, -13.579], [-3.597, 5.783, -12.842], [-1.797, 7.26, -13.109], [-4.167, 13.917, -12.406], [-2.254, 3.847, -12.444], [-0.308, 1.379, -12.482], [-4.01, 8.385, -12.653], [0.628, 6.018, -12.593], [-0.987, 11.425, -12.344], [-0.323, 8.218, -11.707], [-3.369, 11.318, -12.146], [-6.245, 7.809, -12.125], [2.103, 4.337, -12.077], [1.916, 7.682, -11.8], [-0.1, 3.769, -11.603], [-5.657, 5.704, -11.353], [-5.5, 9.851, -11.338], [-1.686, 5.794, -11.212], [-2.451, 9.374, -11.348], [-2.089, 2.139, -10.986], [-3.68, 7.02, -10.887], [-3.797, 12.832, -10.377], [-3.55, 4.289, -10.559], [0.21, 1.929, -10.254], [0.324, 5.777, -10.356], [-0.265, 9.777, -10.018], [-5.75, 7.728, -9.859], [-1.726, 7.822, -9.703], [-1.994, 11.363, -9.877], [0.99, 7.807, -9.581], [1.628, 3.914, -9.734], [-4.978, 5.691, -9.032], [-2.402, 5.689, -8.945], [2.255, 5.902, -8.846], [-5.11, 9.667, -8.883], [-1.645, 1.979, -8.756], [-2.744, 9.606, -8.689], [-5.73, 7.673, -7.568], [-1.97, 7.65, -7.471], [-1.927, 11.573, -7.539], [-1.901, 3.9, -7.472], [1.916, 3.87, -7.468], [1.929, 7.74, -7.408], [3.905, 7.686, -6.144], [0.002, 3.861, -6.108], [-0.03, 7.688, -6.114], [-0.004, 11.515, -6.15], [-3.881, 7.68, -6.12], [-3.838, 11.573, -6.142], [0.0, 1.923, -4.76], [0.0, 5.77, -4.76], [0.0, 9.616, -4.76], [-3.846, 5.77, -4.76], [-3.846, 9.616, -4.76], [-3.846, 13.462, -4.76], [-1.923, 13.462, -3.4], [-5.77, 9.616, -3.4], [1.923, 5.77, -3.4], [1.923, 9.616, -3.4], [-1.923, 5.77, -3.4], [-1.923, 9.616, -3.4], [-5.77, 7.693, -2.04], [-5.77, 11.539, -2.04], [1.923, 7.693, -2.04], [-1.923, 3.846, -2.04], [-1.923, 7.693, -2.04], [-1.923, 11.539, -2.04], [0.0, 11.539, -0.68], [-3.846, 7.693, -0.68], [-3.846, 11.539, -0.68], [3.846, 7.693, -0.68], [0.0, 3.846, -0.68], [0.0, 7.693, -0.68], [-3.846, 5.77, 0.68], [-3.846, 9.616, 0.68], [-3.846, 13.462, 0.68], [0.0, 1.923, 0.68], [0.0, 5.77, 0.68], [0.0, 9.616, 0.68], [1.923, 9.616, 2.04], [-1.923, 5.77, 2.04], [-1.923, 9.616, 2.04], [-1.923, 13.462, 2.04], [-5.77, 9.616, 2.04], [1.923, 5.77, 2.04], [-1.923, 3.846, 3.4], [-1.923, 7.693, 3.4], [-1.923, 11.539, 3.4], [-5.77, 7.693, 3.4], [-5.77, 11.539, 3.4], [1.923, 7.693, 3.4], [3.846, 7.693, 4.76], [0.0, 3.846, 4.76], [0.0, 7.693, 4.76], [0.0, 11.539, 4.76], [-3.846, 7.693, 4.76], [-3.846, 11.539, 4.76], [-0.02, 1.907, 6.137], [-0.005, 5.772, 6.106], [-0.011, 9.627, 6.141], [-3.837, 5.759, 6.133], [-3.818, 9.606, 6.12], [-3.853, 13.48, 6.118], [1.909, 5.877, 7.452], [-1.935, 13.414, 7.465], [-5.758, 9.706, 7.456], [-1.899, 5.75, 7.494], [-1.929, 9.526, 7.523], [1.906, 9.582, 7.521], [-5.517, 7.77, 8.768], [1.984, 3.999, 8.802], [-1.915, 3.822, 8.831], [-2.453, 11.369, 8.894], [-1.606, 7.583, 8.929], [1.787, 7.707, 8.945], [-5.563, 5.646, 9.752], [-3.938, 3.964, 9.968], [-6.038, 9.764, 10.026], [-7.365, 7.712, 10.152], [0.056, 4.215, 10.228], [-3.762, 7.083, 10.271], [-4.182, 11.631, 10.363], [0.128, 6.796, 10.345], [0.253, 9.38, 10.482], [-3.815, 9.508, 11.055], [-1.882, 8.206, 11.06], [2.214, 7.9, 11.126], [-1.917, 10.926, 11.096], [-1.907, 3.712, 11.251], [2.042, 5.586, 11.269], [-0.043, 2.044, 11.665], [-3.445, 13.726, 11.638], [-1.963, 6.019, 11.811], [-4.088, 5.294, 11.79], [0.153, 7.994, 12.369], [0.053, 10.661, 12.372], [0.044, 5.293, 12.341], [-5.363, 10.001, 12.585], [-3.811, 7.734, 12.54], [-6.033, 7.643, 12.59], [-3.624, 11.653, 12.633], [1.913, 9.482, 12.967], [-1.606, 11.54, 13.549], [2.344, 5.063, 13.515], [-1.597, 7.311, 13.595], [0.441, 1.315, 13.865], [-3.044, 13.704, 14.103], [-0.269, 9.352, 14.26], [-2.842, 9.472, 14.314], [0.336, 3.788, 14.358], [-4.287, 5.88, 14.365], [2.345, 7.488, 14.435], [-0.595, 1.891, 16.029], [1.37, 5.678, 15.974], [-3.431, 7.631, 15.96], [-1.525, 11.457, 15.983], [-5.871, 8.604, 15.988], [-3.975, 12.381, 16.037], [-0.976, 6.701, 15.941], [0.928, 10.592, 16.014], [3.542, 7.168, 16.704], [1.564, 3.322, 16.705], [-3.195, 5.275, 16.633], [-1.294, 9.092, 16.652], [-5.649, 6.181, 16.588], [-3.721, 9.997, 16.647], [-0.793, 4.293, 16.642], [1.116, 8.125, 16.645], [-4.654, 8.108, 18.194], [-2.706, 11.958, 18.208], [0.181, 6.19, 18.177], [-1.752, 2.345, 18.229], [0.637, 1.373, 18.228], [2.558, 5.225, 18.236], [-2.234, 7.145, 18.158], [-0.323, 10.982, 18.203], [2.326, 7.635, 18.921], [0.382, 3.784, 18.93], [-4.419, 5.704, 18.86], [-2.489, 9.546, 18.883], [-2.959, 14.359, 18.881], [-4.9, 10.505, 18.879], [-2.019, 4.75, 18.851], [-0.061, 8.592, 18.868], [-0.56, 1.857, 20.568], [1.363, 5.716, 20.485], [-3.467, 7.623, 20.454], [-1.509, 11.47, 20.481], [-5.874, 8.594, 20.51], [-3.924, 12.445, 20.474], [-1.039, 6.663, 20.425], [0.898, 10.498, 20.499], [3.527, 7.166, 21.237], [1.598, 3.31, 21.228], [-3.238, 5.219, 21.178], [-1.268, 9.072, 21.147], [-5.588, 6.18, 21.178], [-3.703, 10.022, 21.166], [-0.834, 4.256, 21.2], [1.172, 8.103, 21.267], [-4.656, 8.097, 22.688], [-2.641, 11.959, 22.631], [0.193, 6.205, 22.634], [-1.762, 2.312, 22.797], [0.598, 1.376, 22.809], [2.544, 5.256, 22.685], [-2.312, 7.13, 22.585], [-0.33, 10.978, 22.676], [2.355, 7.636, 23.667], [0.401, 3.82, 23.454], [-4.377, 5.705, 23.51], [-2.502, 9.533, 23.371], [-2.924, 14.38, 23.401], [-4.866, 10.481, 23.482], [-2.026, 4.685, 23.4], [-0.088, 8.604, 23.42]]}, "structure_relaxed_in_r2scan": {"lattice_angstrom": [[3.846, 7.693, 0.0], [-7.693, 7.693, 0.0], [3.166, -1.003, 39.68]], "species": ["Sb", "Sb", "Sb", "Sb", "Ni", "Ni", "Ni", "Ni", "Ni", "Si", "Ni", "Si", "Ni", "Ni", "Ni", "Si", "Ni", "Ni", "Si", "Si", "Si", "Ni", "Ni", "Ni", "Ni", "Si", "Ni", "Si", "Si", "Ni", "Si", "Si", "Si", "Ni", "Ni", "Ni", "Ni", "Ni", "Si", "Si", "Si", "Si", "Si", "Si", "Si", "Si", "Si", "Si", "Si", "Si", "Si", "Si", "Si", "Si", "Si", "Si", "Si", "Si", "Si", "Si", "Si", "Si", "Si", "Si", "Si", "Si", "Si", "Si", "Si", "Si", "Si", "Si", "Si", "Si", "Si", "Si", "Si", "Si", "Si", "Si", "Si", "Si", "Si", "Si", "Si", "Si", "Si", "Si", "Si", "Si", "Si", "Si", "Si", "Si", "Si", "Si", "Si", "Si", "Si", "Si", "Si", "Si", "Si", "Si", "Si", "Si", "Si", "Si", "Si", "Si", "Si", "Si", "Si", "Si", "Si", "Si", "Si", "Si", "Si", "Si", "Si", "Si", "Ni", "Si", "Ni", "Si", "Si", "Si", "Ni", "Ni", "Ni", "Si", "Ni", "Ni", "Ni", "Ni", "Si", "Si", "Ni", "Si", "Ni", "Si", "Si", "Ni", "Ni", "Ni", "Si", "Si", "Ni", "Ni", "Ni", "Ni", "Ni", "Ni", "Ni", "Sb", "Sb", "Sb", "Sb", "Ni", "Ni", "Ni", "Ni", "Sb", "Sb", "Sb", "Sb", "Ni", "Ni", "Ni", "Ni", "Ni", "Ni", "Ni", "Ni", "Ni", "Ni", "Ni", "Ni", "Ni", "Ni", "Ni", "Ni", "Sb", "Sb", "Sb", "Sb", "Ni", "Ni", "Ni", "Ni", "Ni", "Ni", "Ni", "Ni", "Sb", "Sb", "Sb", "Sb", "Ni", "Ni", "Ni", "Ni", "Ni", "Ni", "Ni", "Ni", "Ni", "Ni", "Ni", "Ni", "Ni", "Ni", "Ni", "Ni", "Sb", "Sb", "Sb", "Sb", "Ni", "Ni", "Ni", "Ni"], "cartesian_positions_angstrom": [[-4.291, 7.522, -14.862], [0.816, 5.775, -14.922], [-1.277, 1.944, -14.657], [-2.604, 11.383, -14.754], [0.313, 11.235, -14.313], [-1.485, 5.168, -14.157], [-5.969, 5.94, -13.783], [-1.432, 9.517, -13.474], [-3.547, 5.952, -12.891], [-1.588, 7.232, -13.117], [-4.139, 13.897, -12.32], [-2.224, 3.891, -12.44], [-0.189, 1.256, -12.409], [-3.816, 8.657, -12.732], [0.577, 6.009, -12.569], [-0.972, 11.641, -12.464], [-0.256, 8.167, -11.571], [-3.304, 11.365, -12.161], [-6.011, 7.76, -12.342], [2.128, 4.34, -12.039], [1.949, 7.659, -11.761], [-0.096, 3.776, -11.564], [-5.603, 5.741, -11.291], [-5.505, 9.846, -11.389], [-1.708, 5.814, -11.187], [-2.29, 9.455, -11.284], [-2.013, 2.138, -11.011], [-3.684, 7.207, -10.949], [-3.768, 12.831, -10.335], [-3.55, 4.314, -10.61], [0.23, 1.945, -10.227], [0.293, 5.816, -10.324], [-0.144, 9.813, -9.948], [-5.799, 7.775, -9.899], [-1.757, 7.815, -9.672], [-1.955, 11.373, -9.855], [1.028, 7.802, -9.499], [1.631, 3.908, -9.726], [-4.964, 5.726, -9.017], [-2.468, 5.712, -8.928], [2.256, 5.896, -8.832], [-5.113, 9.669, -8.891], [-1.64, 1.985, -8.734], [-2.76, 9.613, -8.673], [-5.742, 7.671, -7.585], [-1.969, 7.654, -7.446], [-1.94, 11.552, -7.531], [-1.916, 3.917, -7.476], [1.905, 3.874, -7.454], [1.924, 7.75, -7.37], [3.908, 7.687, -6.144], [-0.013, 3.866, -6.11], [-0.035, 7.689, -6.096], [-0.013, 11.519, -6.148], [-3.894, 7.685, -6.125], [-3.842, 11.574, -6.138], [0.0, 1.923, -4.76], [0.0, 5.77, -4.76], [0.0, 9.616, -4.76], [-3.846, 5.77, -4.76], [-3.846, 9.616, -4.76], [-3.846, 13.462, -4.76], [-1.923, 13.462, -3.4], [-5.77, 9.616, -3.4], [1.923, 5.77, -3.4], [1.923, 9.616, -3.4], [-1.923, 5.77, -3.4], [-1.923, 9.616, -3.4], [-5.77, 7.693, -2.04], [-5.77, 11.539, -2.04], [1.923, 7.693, -2.04], [-1.923, 3.846, -2.04], [-1.923, 7.693, -2.04], [-1.923, 11.539, -2.04], [0.0, 11.539, -0.68], [-3.846, 7.693, -0.68], [-3.846, 11.539, -0.68], [3.846, 7.693, -0.68], [0.0, 3.846, -0.68], [0.0, 7.693, -0.68], [-3.846, 5.77, 0.68], [-3.846, 9.616, 0.68], [-3.846, 13.462, 0.68], [0.0, 1.923, 0.68], [0.0, 5.77, 0.68], [0.0, 9.616, 0.68], [1.923, 9.616, 2.04], [-1.923, 5.77, 2.04], [-1.923, 9.616, 2.04], [-1.923, 13.462, 2.04], [-5.77, 9.616, 2.04], [1.923, 5.77, 2.04], [-1.923, 3.846, 3.4], [-1.923, 7.693, 3.4], [-1.923, 11.539, 3.4], [-5.77, 7.693, 3.4], [-5.77, 11.539, 3.4], [1.923, 7.693, 3.4], [3.846, 7.693, 4.76], [0.0, 3.846, 4.76], [0.0, 7.693, 4.76], [0.0, 11.539, 4.76], [-3.846, 7.693, 4.76], [-3.846, 11.539, 4.76], [-0.011, 1.902, 6.135], [-0.022, 5.77, 6.106], [0.005, 9.633, 6.12], [-3.84, 5.765, 6.134], [-3.814, 9.6, 6.127], [-3.852, 13.479, 6.113], [1.907, 5.865, 7.433], [-1.936, 13.421, 7.463], [-5.762, 9.702, 7.458], [-1.919, 5.796, 7.514], [-1.892, 9.558, 7.515], [1.909, 9.59, 7.51], [-5.5, 7.743, 8.772], [1.94, 3.98, 8.779], [-1.942, 3.834, 8.82], [-2.437, 11.414, 8.859], [-1.457, 7.65, 8.912], [1.683, 7.698, 8.904], [-5.564, 5.678, 9.78], [-3.954, 3.971, 9.992], [-5.959, 9.69, 9.993], [-7.231, 7.615, 10.323], [0.051, 4.276, 10.177], [-3.767, 7.076, 10.364], [-4.171, 11.664, 10.308], [0.158, 6.791, 10.381], [0.231, 9.394, 10.46], [-3.798, 9.511, 11.017], [-1.901, 8.153, 11.036], [2.264, 7.959, 11.025], [-1.952, 10.943, 11.076], [-1.889, 3.71, 11.217], [2.121, 5.642, 11.258], [-0.038, 2.068, 11.626], [-3.342, 13.566, 11.784], [-1.94, 5.999, 11.858], [-4.065, 5.311, 11.825], [0.186, 8.059, 12.318], [0.023, 10.694, 12.36], [0.095, 5.223, 12.294], [-5.472, 9.894, 12.495], [-3.788, 7.746, 12.635], [-6.008, 7.598, 12.662], [-3.746, 11.478, 12.624], [1.924, 9.488, 12.901], [-1.694, 11.636, 13.465], [2.376, 5.115, 13.52], [-1.488, 7.34, 13.557], [0.418, 1.299, 13.89], [-3.08, 13.886, 14.256], [-0.191, 9.4, 14.239], [-2.721, 9.478, 14.366], [0.367, 3.775, 14.347], [-4.335, 5.862, 14.408], [2.297, 7.538, 14.474], [-0.58, 1.893, 16.063], [1.366, 5.661, 15.957], [-3.472, 7.625, 15.944], [-1.525, 11.455, 15.957], [-5.883, 8.583, 16.006], [-3.985, 12.364, 16.036], [-1.01, 6.678, 15.922], [0.937, 10.577, 16.066], [3.542, 7.162, 16.712], [1.553, 3.306, 16.691], [-3.186, 5.26, 16.641], [-1.268, 9.069, 16.639], [-5.65, 6.172, 16.628], [-3.733, 9.981, 16.661], [-0.794, 4.284, 16.652], [1.114, 8.1, 16.67], [-4.66, 8.094, 18.208], [-2.719, 11.947, 18.194], [0.168, 6.173, 18.157], [-1.734, 2.342, 18.257], [0.638, 1.375, 18.246], [2.54, 5.222, 18.232], [-2.252, 7.156, 18.144], [-0.346, 10.977, 18.211], [2.323, 7.627, 18.947], [0.381, 3.783, 18.952], [-4.425, 5.693, 18.885], [-2.492, 9.537, 18.881], [-2.971, 14.345, 18.896], [-4.905, 10.512, 18.856], [-2.034, 4.753, 18.861], [-0.053, 8.578, 18.888], [-0.574, 1.835, 20.586], [1.356, 5.732, 20.504], [-3.461, 7.596, 20.492], [-1.533, 11.466, 20.486], [-5.875, 8.583, 20.511], [-3.934, 12.456, 20.485], [-1.052, 6.653, 20.412], [0.885, 10.482, 20.495], [3.512, 7.158, 21.272], [1.633, 3.309, 21.191], [-3.248, 5.193, 21.211], [-1.294, 9.047, 21.132], [-5.596, 6.18, 21.196], [-3.726, 10.026, 21.134], [-0.87, 4.253, 21.185], [1.147, 8.102, 21.318], [-4.653, 8.094, 22.715], [-2.639, 11.962, 22.642], [0.153, 6.206, 22.652], [-1.758, 2.27, 22.82], [0.621, 1.378, 22.806], [2.519, 5.277, 22.749], [-2.286, 7.072, 22.644], [-0.372, 10.934, 22.654], [2.332, 7.639, 23.703], [0.411, 3.824, 23.332], [-4.374, 5.696, 23.53], [-2.55, 9.505, 23.308], [-2.917, 14.414, 23.399], [-4.867, 10.504, 23.519], [-2.061, 4.616, 23.453], [-0.217, 8.511, 23.445]]}}, {"contact_face": "(110)", "contact_strains_percent": [4.0, -6.1], "area_angstrom2": 88.8, "formula": "Ni74Sb18Si109", "electron_barrier_eV": 0.47, "hole_barrier_eV": 0.65, "interface_energy_J_per_m2": -0.73, "depth_of_the_deepest_atom_whose_bonding_differs_from_the_bulks_angstrom": 4.1, "k_mesh": [4, 2, 1], "largest_force_eV_per_angstrom": 0.108, "relaxation_settled": true, "thickest_mixed_layer_angstrom": 2.4, "contact_atoms": 92, "contact_atoms_over_3.6_angstrom_from_the_semiconductors": 41, "structure_from_the_learned_potential": {"lattice_angstrom": [[7.693, 0.0, 0.0], [0.0, 11.539, 0.0], [-2.37, -2.944, 36.327]], "species": ["Sb", "Sb", "Sb", "Sb", "Sb", "Ni", "Ni", "Sb", "Ni", "Ni", "Ni", "Ni", "Si", "Ni", "Ni", "Ni", "Ni", "Ni", "Si", "Si", "Si", "Si", "Si", "Si", "Ni", "Ni", "Ni", "Ni", "Ni", "Ni", "Ni", "Ni", "Si", "Si", "Si", "Si", "Si", "Si", "Si", "Si", "Si", "Si", "Si", "Si", "Si", "Si", "Si", "Si", "Si", "Si", "Si", "Si", "Si", "Si", "Si", "Si", "Si", "Si", "Si", "Si", "Si", "Si", "Si", "Si", "Si", "Si", "Si", "Si", "Si", "Si", "Si", "Si", "Si", "Si", "Si", "Si", "Si", "Si", "Si", "Si", "Si", "Si", "Si", "Si", "Si", "Si", "Si", "Si", "Si", "Si", "Si", "Si", "Si", "Si", "Si", "Si", "Si", "Si", "Si", "Si", "Si", "Si", "Si", "Si", "Si", "Si", "Si", "Si", "Si", "Si", "Si", "Si", "Si", "Si", "Si", "Si", "Si", "Si", "Si", "Si", "Si", "Si", "Ni", "Ni", "Si", "Si", "Si", "Si", "Si", "Ni", "Si", "Ni", "Ni", "Ni", "Ni", "Ni", "Ni", "Si", "Si", "Si", "Si", "Si", "Si", "Ni", "Ni", "Ni", "Ni", "Ni", "Ni", "Ni", "Ni", "Ni", "Ni", "Sb", "Sb", "Sb", "Sb", "Sb", "Sb", "Ni", "Ni", "Ni", "Ni", "Ni", "Ni", "Ni", "Ni", "Ni", "Ni", "Ni", "Ni", "Ni", "Ni", "Ni", "Ni", "Ni", "Ni", "Sb", "Sb", "Sb", "Sb", "Sb", "Sb", "Ni", "Ni", "Ni", "Ni", "Ni", "Ni", "Ni", "Ni", "Ni", "Ni", "Ni", "Ni", "Ni", "Ni", "Ni", "Ni", "Ni", "Ni"], "cartesian_positions_angstrom": [[6.519, 2.553, -14.969], [3.775, 6.038, -14.964], [5.443, 9.431, -14.911], [0.327, 5.591, -14.931], [1.284, 10.061, -14.713], [5.969, 7.006, -14.16], [1.848, 7.52, -14.122], [2.149, 2.138, -13.894], [4.283, 3.586, -13.966], [3.378, 11.422, -13.869], [5.862, 11.009, -13.122], [1.957, 4.614, -13.188], [4.915, 1.487, -13.189], [7.528, 1.775, -12.75], [3.879, 9.032, -12.674], [7.687, 9.005, -12.665], [3.836, 6.493, -12.511], [0.088, 6.439, -12.493], [5.795, 7.696, -12.056], [1.954, 7.758, -11.954], [0.029, 11.129, -11.768], [7.67, 4.233, -11.836], [3.801, 4.306, -11.76], [3.867, 11.109, -11.66], [5.652, 3.1, -11.685], [1.956, 0.788, -11.504], [5.791, 5.582, -11.125], [1.928, 9.837, -11.071], [5.789, 9.76, -11.021], [5.773, 0.753, -11.027], [1.95, 5.651, -10.984], [1.864, 3.162, -11.048], [3.828, 1.967, -10.524], [7.664, 1.981, -10.453], [3.852, 8.897, -10.157], [0.022, 8.902, -10.139], [7.696, 6.504, -10.119], [3.883, 6.498, -10.115], [5.727, 1.865, -8.965], [1.932, 1.977, -8.993], [1.937, 9.618, -8.803], [5.788, 5.77, -8.827], [5.778, 9.59, -8.776], [1.932, 5.799, -8.76], [5.765, 3.799, -7.561], [1.923, 0.057, -7.558], [5.764, 11.546, -7.488], [1.924, 3.83, -7.497], [5.782, 7.667, -7.437], [1.935, 7.719, -7.426], [3.831, 0.012, -6.138], [3.856, 3.836, -6.142], [3.859, 7.694, -6.089], [0.012, 0.013, -6.142], [-0.013, 3.833, -6.146], [0.007, 7.694, -6.088], [3.846, 1.923, -4.76], [3.846, 5.77, -4.76], [3.846, 9.616, -4.76], [0.0, 1.923, -4.76], [0.0, 5.77, -4.76], [0.0, 9.616, -4.76], [5.77, 9.616, -3.4], [5.77, 1.923, -3.4], [5.77, 5.77, -3.4], [1.923, 9.616, -3.4], [1.923, 1.923, -3.4], [1.923, 5.77, -3.4], [5.77, 11.539, -2.04], [5.77, 3.846, -2.04], [5.77, 7.693, -2.04], [1.923, 11.539, -2.04], [1.923, 3.846, -2.04], [1.923, 7.693, -2.04], [0.0, 7.693, -0.68], [0.0, 0.0, -0.68], [0.0, 3.846, -0.68], [3.846, 7.693, -0.68], [3.846, 0.0, -0.68], [3.846, 3.846, -0.68], [0.0, 9.616, 0.68], [0.0, 1.923, 0.68], [0.0, 5.77, 0.68], [3.846, 9.616, 0.68], [3.846, 1.923, 0.68], [3.846, 5.77, 0.68], [1.923, 5.77, 2.04], [1.923, 9.616, 2.04], [1.923, 1.923, 2.04], [5.77, 5.77, 2.04], [5.77, 9.616, 2.04], [5.77, 1.923, 2.04], [1.923, 7.693, 3.4], [1.923, 11.539, 3.4], [1.923, 3.846, 3.4], [5.77, 7.693, 3.4], [5.77, 11.539, 3.4], [5.77, 3.846, 3.4], [3.846, 3.846, 4.76], [3.846, 7.693, 4.76], [3.846, 0.0, 4.76], [0.0, 3.846, 4.76], [0.0, 7.693, 4.76], [0.0, 0.0, 4.76], [3.845, 5.754, 6.129], [3.854, 9.634, 6.076], [3.853, 1.928, 6.203], [7.692, 5.734, 6.142], [7.697, 9.627, 6.052], [7.691, 1.936, 6.151], [5.794, 9.702, 7.384], [1.911, 9.628, 7.382], [5.757, 5.701, 7.494], [1.94, 5.696, 7.502], [1.886, 1.938, 7.562], [5.806, 1.913, 7.579], [5.735, 7.803, 8.677], [1.91, 7.714, 8.676], [1.875, 11.415, 8.869], [5.827, -0.049, 8.89], [2.096, 3.945, 9.111], [5.509, 3.692, 9.099], [6.143, 5.749, 9.786], [1.507, 1.914, 9.893], [3.846, 7.356, 10.036], [3.81, 0.468, 10.179], [7.708, 7.39, 10.086], [7.58, 0.456, 10.552], [0.193, 4.333, 10.568], [3.77, 2.823, 10.397], [3.79, 5.06, 10.701], [1.921, 8.294, 10.894], [5.778, 8.257, 10.946], [5.68, 10.921, 11.129], [1.91, 10.955, 11.099], [-0.059, 2.398, 11.832], [5.713, 3.988, 11.454], [3.803, 9.65, 11.745], [7.655, 9.71, 11.745], [5.414, 1.691, 11.759], [1.906, 6.134, 11.87], [2.23, 1.805, 12.037], [5.887, 6.222, 12.193], [3.806, 7.53, 12.377], [7.743, 7.504, 12.425], [3.796, 0.226, 12.677], [0.165, 4.932, 12.778], [3.994, 5.199, 12.986], [1.861, 9.294, 13.086], [5.744, 9.339, 13.135], [3.982, 2.724, 13.2], [1.254, 2.125, 13.991], [1.909, 6.62, 14.021], [6.684, 3.281, 14.338], [1.639, 11.156, 14.677], [5.3, -0.124, 14.68], [2.498, 4.156, 14.752], [4.246, 7.339, 14.789], [7.616, 7.968, 14.851], [2.196, 8.655, 15.645], [4.866, 4.744, 15.448], [7.334, 0.949, 15.528], [0.257, 5.327, 15.453], [3.232, 1.412, 15.348], [5.568, 9.18, 15.745], [2.649, 6.172, 16.435], [5.312, 2.341, 16.264], [7.84, 10.022, 16.484], [3.534, 10.568, 16.464], [6.093, 6.701, 16.46], [1.015, 2.856, 16.369], [0.636, 7.459, 17.322], [3.234, 3.612, 17.161], [5.788, -0.258, 17.236], [3.982, 8.108, 17.373], [6.553, 4.259, 17.227], [1.466, 0.41, 17.228], [6.289, 8.802, 18.185], [1.1, 4.978, 18.034], [3.692, 1.17, 17.956], [1.998, 9.428, 18.254], [4.547, 5.571, 18.121], [7.135, 1.746, 18.042], [4.276, 10.127, 18.96], [6.785, 6.309, 18.964], [1.663, 2.427, 18.861], [2.468, 6.946, 18.988], [5.028, 3.121, 18.874], [7.617, 10.813, 18.965], [4.741, 7.669, 19.87], [7.244, 3.815, 19.73], [2.109, -0.018, 19.777], [5.581, 0.62, 19.625], [0.508, 8.258, 19.939], [2.974, 4.375, 19.74], [2.808, 9.074, 20.83], [5.247, 5.163, 20.632], [7.763, 1.107, 20.644], [6.139, 9.665, 20.661], [0.874, 5.782, 20.606], [3.474, 1.919, 20.528]]}, "structure_relaxed_in_r2scan": {"lattice_angstrom": [[7.693, 0.0, 0.0], [0.0, 11.539, 0.0], [-2.415, -2.927, 36.315]], "species": ["Sb", "Sb", "Sb", "Sb", "Sb", "Ni", "Ni", "Sb", "Ni", "Ni", "Ni", "Ni", "Si", "Ni", "Ni", "Ni", "Ni", "Ni", "Si", "Si", "Si", "Si", "Si", "Si", "Ni", "Ni", "Ni", "Ni", "Ni", "Ni", "Ni", "Ni", "Si", "Si", "Si", "Si", "Si", "Si", "Si", "Si", "Si", "Si", "Si", "Si", "Si", "Si", "Si", "Si", "Si", "Si", "Si", "Si", "Si", "Si", "Si", "Si", "Si", "Si", "Si", "Si", "Si", "Si", "Si", "Si", "Si", "Si", "Si", "Si", "Si", "Si", "Si", "Si", "Si", "Si", "Si", "Si", "Si", "Si", "Si", "Si", "Si", "Si", "Si", "Si", "Si", "Si", "Si", "Si", "Si", "Si", "Si", "Si", "Si", "Si", "Si", "Si", "Si", "Si", "Si", "Si", "Si", "Si", "Si", "Si", "Si", "Si", "Si", "Si", "Si", "Si", "Si", "Si", "Si", "Si", "Si", "Si", "Si", "Si", "Si", "Si", "Si", "Si", "Ni", "Ni", "Si", "Si", "Si", "Si", "Si", "Ni", "Si", "Ni", "Ni", "Ni", "Ni", "Ni", "Ni", "Si", "Si", "Si", "Si", "Si", "Si", "Ni", "Ni", "Ni", "Ni", "Ni", "Ni", "Ni", "Ni", "Ni", "Ni", "Sb", "Sb", "Sb", "Sb", "Sb", "Sb", "Ni", "Ni", "Ni", "Ni", "Ni", "Ni", "Ni", "Ni", "Ni", "Ni", "Ni", "Ni", "Ni", "Ni", "Ni", "Ni", "Ni", "Ni", "Sb", "Sb", "Sb", "Sb", "Sb", "Sb", "Ni", "Ni", "Ni", "Ni", "Ni", "Ni", "Ni", "Ni", "Ni", "Ni", "Ni", "Ni", "Ni", "Ni", "Ni", "Ni", "Ni", "Ni"], "cartesian_positions_angstrom": [[6.556, 2.497, -15.014], [3.796, 6.011, -14.983], [5.521, 9.411, -14.908], [0.354, 5.6, -14.943], [1.359, 10.02, -14.735], [5.975, 6.994, -14.172], [1.891, 7.508, -14.111], [2.152, 2.192, -13.816], [4.313, 3.623, -13.946], [3.342, 11.486, -13.853], [5.802, 11.005, -13.113], [1.939, 4.627, -13.189], [4.941, 1.514, -13.21], [7.488, 1.73, -12.756], [3.871, 9.039, -12.684], [7.655, 9.006, -12.704], [3.838, 6.48, -12.531], [0.086, 6.428, -12.505], [5.786, 7.683, -12.062], [1.94, 7.739, -11.952], [-0.003, 11.104, -11.771], [7.69, 4.261, -11.769], [3.801, 4.313, -11.744], [3.857, 11.099, -11.653], [5.68, 3.11, -11.664], [1.931, 0.768, -11.522], [5.784, 5.586, -11.122], [1.91, 9.818, -11.078], [5.778, 9.749, -11.021], [5.758, 0.776, -11.034], [1.948, 5.64, -10.979], [1.88, 3.129, -11.069], [3.822, 1.971, -10.515], [7.654, 1.999, -10.466], [3.838, 8.885, -10.132], [0.012, 8.891, -10.113], [7.696, 6.518, -10.103], [3.875, 6.512, -10.099], [5.706, 1.857, -8.952], [1.915, 1.979, -8.986], [1.931, 9.628, -8.8], [5.79, 5.77, -8.829], [5.774, 9.612, -8.768], [1.933, 5.785, -8.753], [5.771, 3.799, -7.563], [1.917, 0.062, -7.555], [5.758, 11.557, -7.471], [1.926, 3.82, -7.489], [5.77, 7.672, -7.447], [1.923, 7.717, -7.435], [3.822, 0.011, -6.131], [3.861, 3.834, -6.142], [3.849, 7.694, -6.096], [0.011, 0.012, -6.136], [-0.012, 3.833, -6.142], [-0.002, 7.695, -6.096], [3.846, 1.923, -4.76], [3.846, 5.77, -4.76], [3.846, 9.616, -4.76], [0.0, 1.923, -4.76], [0.0, 5.77, -4.76], [0.0, 9.616, -4.76], [5.77, 9.616, -3.4], [5.77, 1.923, -3.4], [5.77, 5.77, -3.4], [1.923, 9.616, -3.4], [1.923, 1.923, -3.4], [1.923, 5.77, -3.4], [5.77, 11.539, -2.04], [5.77, 3.846, -2.04], [5.77, 7.693, -2.04], [1.923, 11.539, -2.04], [1.923, 3.846, -2.04], [1.923, 7.693, -2.04], [0.0, 7.693, -0.68], [0.0, 0.0, -0.68], [0.0, 3.846, -0.68], [3.846, 7.693, -0.68], [3.846, 0.0, -0.68], [3.846, 3.846, -0.68], [0.0, 9.616, 0.68], [0.0, 1.923, 0.68], [0.0, 5.77, 0.68], [3.846, 9.616, 0.68], [3.846, 1.923, 0.68], [3.846, 5.77, 0.68], [1.923, 5.77, 2.04], [1.923, 9.616, 2.04], [1.923, 1.923, 2.04], [5.77, 5.77, 2.04], [5.77, 9.616, 2.04], [5.77, 1.923, 2.04], [1.923, 7.693, 3.4], [1.923, 11.539, 3.4], [1.923, 3.846, 3.4], [5.77, 7.693, 3.4], [5.77, 11.539, 3.4], [5.77, 3.846, 3.4], [3.846, 3.846, 4.76], [3.846, 7.693, 4.76], [3.846, 0.0, 4.76], [0.0, 3.846, 4.76], [0.0, 7.693, 4.76], [0.0, 0.0, 4.76], [3.843, 5.764, 6.126], [3.842, 9.646, 6.092], [3.864, 1.927, 6.208], [7.676, 5.742, 6.149], [7.692, 9.629, 6.058], [7.7, 1.927, 6.146], [5.793, 9.703, 7.401], [1.892, 9.711, 7.405], [5.744, 5.677, 7.508], [1.93, 5.758, 7.487], [1.896, 1.994, 7.559], [5.821, 1.904, 7.59], [5.717, 7.785, 8.666], [1.897, 7.785, 8.676], [1.864, 11.515, 8.918], [5.875, -0.06, 8.917], [2.123, 4.015, 9.056], [5.492, 3.706, 9.074], [6.162, 5.747, 9.822], [1.311, 2.123, 9.846], [3.827, 7.329, 10.028], [3.822, 0.452, 10.2], [7.689, 7.453, 10.065], [7.649, 0.436, 10.612], [0.162, 4.244, 10.559], [3.76, 2.8, 10.386], [3.77, 5.044, 10.677], [1.912, 8.229, 10.917], [5.748, 8.235, 10.955], [5.7, 10.945, 11.151], [1.924, 10.85, 11.122], [-0.122, 2.384, 11.922], [5.654, 3.983, 11.481], [3.819, 9.627, 11.759], [7.663, 9.672, 11.757], [5.346, 1.705, 11.79], [1.859, 6.065, 11.858], [2.171, 1.703, 11.922], [5.824, 6.226, 12.206], [3.783, 7.524, 12.409], [7.713, 7.471, 12.437], [3.779, 0.204, 12.695], [0.058, 4.927, 12.756], [3.924, 5.165, 12.949], [1.871, 9.234, 13.112], [5.747, 9.31, 13.156], [3.832, 2.713, 13.146], [1.373, 2.053, 13.97], [1.897, 6.624, 13.994], [6.833, 3.237, 14.438], [1.684, 11.097, 14.696], [5.34, -0.18, 14.673], [2.507, 4.167, 14.765], [4.217, 7.346, 14.811], [7.614, 7.938, 14.853], [2.17, 8.618, 15.684], [4.931, 4.68, 15.326], [7.37, 0.912, 15.498], [0.319, 5.324, 15.477], [3.315, 1.341, 15.32], [5.609, 9.133, 15.776], [2.658, 6.167, 16.465], [5.354, 2.316, 16.277], [7.846, 10.004, 16.493], [3.561, 10.519, 16.462], [6.085, 6.638, 16.426], [1.099, 2.802, 16.368], [0.606, 7.414, 17.312], [3.295, 3.616, 17.132], [5.792, -0.261, 17.213], [3.992, 8.089, 17.375], [6.542, 4.245, 17.207], [1.481, 0.38, 17.213], [6.306, 8.776, 18.196], [1.102, 4.946, 18.028], [3.696, 1.153, 17.933], [2.005, 9.404, 18.254], [4.563, 5.575, 18.134], [7.153, 1.727, 18.024], [4.299, 10.108, 18.952], [6.794, 6.284, 18.982], [1.671, 2.402, 18.852], [2.472, 6.93, 18.99], [5.028, 3.1, 18.882], [7.623, 10.806, 18.93], [4.744, 7.692, 19.869], [7.229, 3.81, 19.714], [2.107, -0.026, 19.748], [5.584, 0.619, 19.606], [0.515, 8.208, 19.909], [2.985, 4.328, 19.697], [2.773, 9.048, 20.818], [5.224, 5.169, 20.636], [7.746, 1.081, 20.631], [6.212, 9.67, 20.678], [0.924, 5.729, 20.604], [3.468, 1.907, 20.532]]}}, {"contact_face": "(011)", "contact_strains_percent": [6.9, -5.7], "area_angstrom2": 59.2, "formula": "Ni51Sb12Si69", "electron_barrier_eV": 0.46, "hole_barrier_eV": 0.66, "interface_energy_J_per_m2": -0.56, "rough_electron_barriers_at_the_semiconductors_upper_and_lower_faces_from_the_field_in_its_middle_eV": [0.39, 0.52], "depth_of_the_deepest_atom_whose_bonding_differs_from_the_bulks_angstrom": 5.4, "k_mesh": [4, 4, 1], "largest_force_eV_per_angstrom": 0.073, "relaxation_settled": true, "thickest_mixed_layer_angstrom": 2.7, "contact_atoms": 63, "contact_atoms_over_3.6_angstrom_from_the_semiconductors": 29, "structure_from_the_learned_potential": {"lattice_angstrom": [[-7.693, 0.0, 0.0], [-3.846, -7.693, 0.0], [1.588, 2.076, 35.272]], "species": ["Sb", "Sb", "Sb", "Sb", "Ni", "Ni", "Ni", "Ni", "Ni", "Ni", "Si", "Si", "Ni", "Si", "Si", "Ni", "Ni", "Ni", "Ni", "Si", "Si", "Ni", "Si", "Si", "Si", "Ni", "Si", "Si", "Si", "Si", "Si", "Si", "Si", "Si", "Si", "Si", "Si", "Si", "Si", "Si", "Si", "Si", "Si", "Si", "Si", "Si", "Si", "Si", "Si", "Si", "Si", "Si", "Si", "Si", "Si", "Si", "Si", "Si", "Si", "Si", "Si", "Si", "Si", "Si", "Si", "Si", "Si", "Si", "Si", "Si", "Si", "Si", "Si", "Si", "Si", "Si", "Si", "Si", "Ni", "Si", "Si", "Ni", "Si", "Si", "Ni", "Ni", "Si", "Ni", "Si", "Si", "Si", "Ni", "Ni", "Ni", "Ni", "Ni", "Ni", "Ni", "Ni", "Ni", "Sb", "Sb", "Sb", "Sb", "Ni", "Ni", "Ni", "Ni", "Ni", "Ni", "Ni", "Ni", "Ni", "Ni", "Ni", "Ni", "Sb", "Sb", "Sb", "Sb", "Ni", "Ni", "Ni", "Ni", "Ni", "Ni", "Ni", "Ni", "Ni", "Ni", "Ni", "Ni"], "cartesian_positions_angstrom": [[-5.301, -2.406, -13.744], [-3.462, -6.024, -13.713], [-7.09, -5.95, -13.592], [-1.357, -2.05, -13.54], [-9.133, -4.58, -13.262], [-3.53, -0.734, -13.002], [-6.921, -0.671, -12.808], [-3.695, -4.003, -12.109], [-9.703, -6.283, -11.387], [-5.154, -1.919, -11.168], [-9.194, -3.963, -11.146], [-5.775, -4.168, -11.108], [-2.386, -1.878, -11.078], [-7.811, -7.627, -10.931], [-11.416, -7.739, -10.797], [-7.565, -5.358, -10.47], [-7.566, -2.363, -10.479], [-5.816, -7.408, -9.856], [-4.028, -5.565, -9.972], [-3.74, -3.32, -9.875], [-9.515, -5.688, -9.084], [-3.804, -1.211, -8.963], [-5.95, -1.983, -8.922], [-1.578, -2.004, -8.922], [-5.981, -5.455, -8.816], [-7.634, -0.386, -8.5], [-9.373, -7.606, -7.716], [-5.885, -7.594, -7.565], [-9.59, -3.874, -7.518], [-5.834, -3.716, -7.334], [-7.657, -0.012, -6.19], [-3.848, -0.013, -6.101], [-7.752, -3.846, -6.06], [-3.823, -3.839, -6.132], [-3.846, -5.77, -4.76], [-7.693, -5.77, -4.76], [-7.693, -1.923, -4.76], [-3.846, -1.923, -4.76], [-5.77, -1.923, -3.4], [-1.923, -1.923, -3.4], [-5.77, -5.77, -3.4], [-9.616, -5.77, -3.4], [-5.77, 0.0, -2.04], [-1.923, 0.0, -2.04], [-5.77, -3.846, -2.04], [-9.616, -3.846, -2.04], [-3.846, -3.846, -0.68], [-7.693, -3.846, -0.68], [0.0, 0.0, -0.68], [-3.846, 0.0, -0.68], [-3.846, -1.923, 0.68], [-7.693, -1.923, 0.68], [-3.846, -5.77, 0.68], [-7.693, -5.77, 0.68], [-9.616, -5.77, 2.04], [-5.77, -5.77, 2.04], [-5.77, -1.923, 2.04], [-1.923, -1.923, 2.04], [-9.616, -3.846, 3.4], [-5.77, -3.846, 3.4], [-5.77, 0.0, 3.4], [-1.923, 0.0, 3.4], [-3.846, 0.0, 4.76], [0.0, 0.0, 4.76], [-3.846, -3.846, 4.76], [-7.693, -3.846, 4.76], [-7.732, -5.775, 6.135], [-3.839, -5.778, 6.166], [-3.805, -1.923, 6.105], [-7.7, -1.915, 6.091], [-5.76, -1.913, 7.394], [-5.801, -5.834, 7.481], [-1.891, -1.917, 7.487], [-9.629, -5.764, 7.562], [-5.73, -0.07, 8.853], [-5.661, -3.756, 8.829], [-9.497, -3.803, 8.88], [-1.909, -0.122, 9.013], [-6.584, -5.748, 9.601], [-3.855, -3.29, 10.221], [-7.624, -0.082, 10.308], [-6.094, -1.943, 10.443], [-7.882, -7.59, 10.486], [-7.479, -3.816, 10.416], [-2.43, -1.434, 10.879], [-9.581, -3.809, 11.137], [-10.376, -5.926, 11.575], [-8.092, -5.662, 11.654], [-5.815, -5.578, 11.772], [-8.029, -1.88, 11.914], [-4.3, -1.965, 12.227], [-4.026, -4.289, 12.339], [-5.854, -0.345, 12.351], [-4.403, -7.209, 12.502], [-6.319, -3.338, 12.544], [-7.133, -7.572, 12.759], [-2.28, -2.35, 13.221], [-9.678, -5.67, 13.738], [-5.676, -5.495, 14.014], [-7.571, -1.641, 14.082], [-7.748, -4.126, 14.588], [-1.875, -0.257, 14.801], [-5.574, -0.27, 14.852], [-3.723, -3.97, 14.835], [-3.752, -6.527, 15.543], [-5.778, -2.735, 15.617], [-7.582, -6.433, 15.643], [-1.772, -2.613, 15.72], [-9.564, -5.042, 16.354], [-3.773, -1.177, 16.434], [-5.647, -5.038, 16.496], [-7.562, -1.147, 16.542], [-1.829, 0.273, 17.318], [-7.617, -3.628, 17.194], [-3.741, -3.515, 17.348], [-9.486, -7.335, 17.387], [-3.758, -5.924, 18.104], [-5.69, -2.087, 18.096], [-9.486, -2.09, 18.186], [-7.552, -5.915, 18.213], [-9.516, -4.511, 18.983], [-3.743, -0.651, 18.989], [-5.63, -4.422, 19.052], [-7.56, -0.538, 19.065], [-7.588, -3.013, 19.666], [-5.673, -6.814, 19.835], [-3.698, -2.982, 19.927], [-9.437, -6.824, 19.957], [-11.438, -5.396, 20.651], [-5.714, -1.549, 20.575], [-9.374, -1.458, 20.641], [-7.508, -5.262, 20.737]]}, "structure_relaxed_in_r2scan": {"lattice_angstrom": [[-7.693, 0.0, 0.0], [-3.846, -7.693, 0.0], [1.652, 1.968, 35.259]], "species": ["Sb", "Sb", "Sb", "Sb", "Ni", "Ni", "Ni", "Ni", "Ni", "Ni", "Si", "Si", "Ni", "Si", "Si", "Ni", "Ni", "Ni", "Ni", "Si", "Si", "Ni", "Si", "Si", "Si", "Ni", "Si", "Si", "Si", "Si", "Si", "Si", "Si", "Si", "Si", "Si", "Si", "Si", "Si", "Si", "Si", "Si", "Si", "Si", "Si", "Si", "Si", "Si", "Si", "Si", "Si", "Si", "Si", "Si", "Si", "Si", "Si", "Si", "Si", "Si", "Si", "Si", "Si", "Si", "Si", "Si", "Si", "Si", "Si", "Si", "Si", "Si", "Si", "Si", "Si", "Si", "Si", "Si", "Ni", "Si", "Si", "Ni", "Si", "Si", "Ni", "Ni", "Si", "Ni", "Si", "Si", "Si", "Ni", "Ni", "Ni", "Ni", "Ni", "Ni", "Ni", "Ni", "Ni", "Sb", "Sb", "Sb", "Sb", "Ni", "Ni", "Ni", "Ni", "Ni", "Ni", "Ni", "Ni", "Ni", "Ni", "Ni", "Ni", "Sb", "Sb", "Sb", "Sb", "Ni", "Ni", "Ni", "Ni", "Ni", "Ni", "Ni", "Ni", "Ni", "Ni", "Ni", "Ni"], "cartesian_positions_angstrom": [[-5.334, -2.378, -13.796], [-3.498, -6.032, -13.705], [-7.061, -5.922, -13.501], [-1.333, -2.056, -13.499], [-9.15, -4.635, -13.305], [-3.523, -0.769, -13.04], [-6.912, -0.666, -12.771], [-3.701, -4.001, -12.151], [-9.705, -6.304, -11.394], [-5.167, -1.976, -11.21], [-9.178, -3.983, -11.192], [-5.768, -4.241, -11.146], [-2.4, -1.914, -11.073], [-7.819, -7.661, -10.965], [-11.428, -7.746, -10.77], [-7.571, -5.396, -10.476], [-7.58, -2.36, -10.486], [-5.827, -7.409, -9.866], [-4.021, -5.554, -10.002], [-3.761, -3.328, -9.898], [-9.522, -5.696, -9.093], [-3.806, -1.202, -8.982], [-5.954, -1.979, -8.948], [-1.583, -1.993, -8.916], [-5.966, -5.471, -8.832], [-7.653, -0.391, -8.459], [-9.378, -7.62, -7.729], [-5.891, -7.612, -7.563], [-9.571, -3.877, -7.526], [-5.831, -3.723, -7.351], [-7.662, -0.004, -6.177], [-3.86, -0.007, -6.099], [-7.742, -3.845, -6.059], [-3.816, -3.84, -6.141], [-3.846, -5.77, -4.76], [-7.693, -5.77, -4.76], [-7.693, -1.923, -4.76], [-3.846, -1.923, -4.76], [-5.77, -1.923, -3.4], [-1.923, -1.923, -3.4], [-5.77, -5.77, -3.4], [-9.616, -5.77, -3.4], [-5.77, 0.0, -2.04], [-1.923, 0.0, -2.04], [-5.77, -3.846, -2.04], [-9.616, -3.846, -2.04], [-3.846, -3.846, -0.68], [-7.693, -3.846, -0.68], [0.0, 0.0, -0.68], [-3.846, 0.0, -0.68], [-3.846, -1.923, 0.68], [-7.693, -1.923, 0.68], [-3.846, -5.77, 0.68], [-7.693, -5.77, 0.68], [-9.616, -5.77, 2.04], [-5.77, -5.77, 2.04], [-5.77, -1.923, 2.04], [-1.923, -1.923, 2.04], [-9.616, -3.846, 3.4], [-5.77, -3.846, 3.4], [-5.77, 0.0, 3.4], [-1.923, 0.0, 3.4], [-3.846, 0.0, 4.76], [0.0, 0.0, 4.76], [-3.846, -3.846, 4.76], [-7.693, -3.846, 4.76], [-7.722, -5.778, 6.131], [-3.822, -5.772, 6.167], [-3.804, -1.923, 6.1], [-7.698, -1.912, 6.091], [-5.755, -1.907, 7.396], [-5.784, -5.818, 7.485], [-1.891, -1.894, 7.488], [-9.608, -5.752, 7.566], [-5.746, -0.058, 8.844], [-5.665, -3.751, 8.834], [-9.517, -3.781, 8.888], [-1.925, -0.098, 9.023], [-6.623, -5.72, 9.591], [-3.843, -3.348, 10.226], [-7.638, -0.044, 10.331], [-6.067, -1.866, 10.446], [-7.9, -7.59, 10.501], [-7.441, -3.77, 10.458], [-2.447, -1.433, 10.879], [-9.542, -3.771, 11.16], [-10.388, -5.903, 11.559], [-8.086, -5.65, 11.645], [-5.804, -5.539, 11.788], [-8.052, -1.845, 11.938], [-4.313, -1.949, 12.214], [-4.013, -4.261, 12.376], [-5.873, -0.325, 12.421], [-4.419, -7.199, 12.52], [-6.333, -3.29, 12.561], [-7.147, -7.542, 12.743], [-2.303, -2.314, 13.252], [-9.674, -5.677, 13.726], [-5.718, -5.44, 14.036], [-7.597, -1.616, 14.107], [-7.803, -4.108, 14.578], [-1.925, -0.247, 14.786], [-5.608, -0.269, 14.896], [-3.719, -3.981, 14.859], [-3.793, -6.546, 15.483], [-5.804, -2.776, 15.593], [-7.616, -6.414, 15.651], [-1.802, -2.599, 15.741], [-9.61, -5.048, 16.383], [-3.815, -1.193, 16.401], [-5.645, -5.05, 16.536], [-7.565, -1.135, 16.576], [-1.869, 0.226, 17.289], [-7.638, -3.666, 17.156], [-3.745, -3.49, 17.398], [-9.473, -7.332, 17.437], [-3.786, -5.956, 18.072], [-5.731, -2.115, 18.066], [-9.463, -2.11, 18.2], [-7.537, -5.916, 18.248], [-9.548, -4.558, 18.966], [-3.763, -0.732, 18.928], [-5.588, -4.407, 19.102], [-7.536, -0.52, 19.116], [-7.594, -3.059, 19.613], [-5.699, -6.861, 19.77], [-3.636, -3.011, 20.012], [-9.363, -6.877, 19.978], [-11.416, -5.511, 20.65], [-5.688, -1.644, 20.55], [-9.304, -1.488, 20.647], [-7.43, -5.267, 20.774]]}}, {"contact_face": "(010)", "contact_strains_percent": [1.3, -4.0], "area_angstrom2": 74.0, "formula": "Ni81Sb24Si94", "electron_barrier_eV": 0.63, "hole_barrier_eV": 0.49, "interface_energy_J_per_m2": -0.31, "rough_electron_barriers_at_the_semiconductors_upper_and_lower_faces_from_the_field_in_its_middle_eV": [0.58, 0.68], "depth_of_the_deepest_atom_whose_bonding_differs_from_the_bulks_angstrom": 3.9, "k_mesh": [4, 4, 1], "largest_force_eV_per_angstrom": 0.062, "relaxation_settled": true, "thickest_mixed_layer_angstrom": 3.6, "contact_atoms": 105, "contact_atoms_over_3.6_angstrom_from_the_semiconductors": 57, "structure_from_the_learned_potential": {"lattice_angstrom": [[3.846, 7.693, 0.0], [-7.693, 3.846, 0.0], [1.611, -1.063, 42.562]], "species": ["Ni", "Ni", "Ni", "Ni", "Ni", "Ni", "Ni", "Sb", "Sb", "Ni", "Sb", "Sb", "Si", "Si", "Ni", "Ni", "Si", "Ni", "Ni", "Ni", "Si", "Si", "Ni", "Ni", "Ni", "Ni", "Ni", "Si", "Si", "Ni", "Si", "Si", "Si", "Ni", "Si", "Si", "Si", "Si", "Si", "Si", "Si", "Si", "Si", "Si", "Si", "Si", "Si", "Si", "Si", "Si", "Si", "Si", "Si", "Si", "Si", "Si", "Si", "Si", "Si", "Si", "Si", "Si", "Si", "Si", "Si", "Si", "Si", "Si", "Si", "Si", "Si", "Si", "Si", "Si", "Si", "Si", "Si", "Si", "Si", "Si", "Si", "Si", "Si", "Si", "Si", "Si", "Si", "Si", "Si", "Si", "Si", "Si", "Si", "Si", "Si", "Si", "Si", "Si", "Si", "Si", "Si", "Si", "Si", "Si", "Si", "Si", "Si", "Si", "Si", "Ni", "Si", "Ni", "Ni", "Si", "Si", "Ni", "Si", "Ni", "Si", "Ni", "Ni", "Si", "Si", "Si", "Ni", "Ni", "Ni", "Ni", "Ni", "Si", "Ni", "Sb", "Sb", "Ni", "Ni", "Sb", "Sb", "Ni", "Ni", "Ni", "Ni", "Ni", "Ni", "Sb", "Sb", "Sb", "Sb", "Ni", "Ni", "Ni", "Ni", "Ni", "Ni", "Ni", "Ni", "Ni", "Ni", "Ni", "Ni", "Sb", "Sb", "Sb", "Sb", "Ni", "Ni", "Ni", "Ni", "Ni", "Ni", "Ni", "Ni", "Ni", "Ni", "Ni", "Ni", "Sb", "Sb", "Sb", "Sb", "Ni", "Ni", "Ni", "Ni", "Ni", "Ni", "Ni", "Ni", "Ni", "Ni", "Ni", "Ni", "Sb", "Sb", "Sb", "Sb", "Ni", "Ni", "Ni", "Ni"], "cartesian_positions_angstrom": [[-1.388, 5.453, -15.621], [-5.297, 7.13, -15.528], [-4.582, 4.504, -15.038], [-1.042, 2.618, -15.121], [-2.974, 11.047, -14.69], [-3.575, 2.216, -14.626], [2.246, 7.092, -14.34], [-0.252, 7.335, -14.519], [-4.047, 8.786, -14.267], [-2.382, 6.975, -13.133], [-6.427, 5.804, -13.777], [-2.152, 4.401, -13.638], [-5.127, 3.049, -13.149], [-2.0, 1.444, -13.213], [-4.258, 5.169, -12.457], [3.589, 7.833, -12.304], [1.424, 6.936, -12.252], [-0.546, 2.737, -12.194], [-0.318, 8.635, -12.322], [-2.896, 9.357, -12.139], [-4.084, 7.342, -11.663], [0.275, 4.484, -11.141], [-2.998, 3.03, -11.713], [2.338, 5.289, -11.069], [-1.886, 5.248, -11.186], [-6.029, 6.51, -11.052], [-5.213, 3.143, -10.87], [-1.792, 7.574, -10.963], [-3.656, 10.595, -10.306], [0.139, 6.569, -10.334], [-0.1, 1.444, -10.262], [-3.974, 4.977, -10.23], [0.137, 9.168, -10.106], [-3.473, 8.434, -9.626], [1.947, 5.84, -8.89], [-1.704, 5.685, -8.981], [-1.841, 1.855, -8.784], [-5.756, 5.767, -8.851], [-1.801, 9.774, -8.817], [-2.055, 7.649, -7.638], [-5.748, 7.731, -7.532], [-1.849, 3.831, -7.513], [1.93, 7.669, -7.425], [-5.768, 3.91, -7.386], [-0.069, 7.691, -6.175], [-3.792, 3.864, -6.124], [-3.866, 7.688, -6.128], [-7.7, 3.841, -6.07], [0.036, 3.843, -6.122], [0.0, 9.616, -4.76], [-3.846, 5.77, -4.76], [-3.846, 9.616, -4.76], [0.0, 1.923, -4.76], [0.0, 5.77, -4.76], [1.923, 5.77, -3.4], [-1.923, 1.923, -3.4], [-1.923, 5.77, -3.4], [-1.923, 9.616, -3.4], [-5.77, 5.77, -3.4], [1.923, 7.693, -2.04], [-1.923, 3.846, -2.04], [-1.923, 7.693, -2.04], [-5.77, 3.846, -2.04], [-5.77, 7.693, -2.04], [-3.846, 7.693, -0.68], [-7.693, 3.846, -0.68], [0.0, 3.846, -0.68], [0.0, 7.693, -0.68], [-3.846, 3.846, -0.68], [-3.846, 9.616, 0.68], [0.0, 1.923, 0.68], [0.0, 5.77, 0.68], [0.0, 9.616, 0.68], [-3.846, 5.77, 0.68], [-1.923, 5.77, 2.04], [-1.923, 9.616, 2.04], [-5.77, 5.77, 2.04], [1.923, 5.77, 2.04], [-1.923, 1.923, 2.04], [-1.923, 7.693, 3.4], [-5.77, 3.846, 3.4], [-5.77, 7.693, 3.4], [1.923, 7.693, 3.4], [-1.923, 3.846, 3.4], [0.0, 3.846, 4.76], [0.0, 7.693, 4.76], [-3.846, 3.846, 4.76], [-3.846, 7.693, 4.76], [-3.846, 11.539, 4.76], [-0.01, 5.769, 6.124], [0.011, 9.607, 6.113], [-3.839, 5.769, 6.118], [-3.832, 9.619, 6.132], [-0.034, 1.928, 6.138], [-5.775, 5.793, 7.45], [1.919, 5.816, 7.473], [-1.887, 9.552, 7.483], [-1.927, 5.74, 7.504], [-1.965, 1.923, 7.537], [-5.746, 3.826, 8.743], [-5.729, 7.746, 8.789], [-1.877, 7.63, 8.88], [-1.984, 3.842, 8.909], [1.838, 7.697, 8.925], [-3.824, 11.465, 10.107], [-3.829, 7.611, 10.188], [0.073, 3.907, 10.185], [-4.052, 4.111, 10.322], [-0.088, 7.234, 10.4], [1.678, 8.507, 11.214], [0.778, 1.886, 11.213], [-1.982, 3.594, 11.27], [-4.644, 5.941, 11.561], [-3.371, 9.688, 11.583], [-3.932, 2.163, 11.75], [0.031, 5.389, 11.831], [-2.25, 5.718, 12.227], [-3.314, 7.729, 12.466], [1.923, 4.105, 12.502], [-0.118, 0.094, 12.521], [-0.579, 7.656, 12.588], [1.582, 6.793, 12.758], [-1.22, 2.18, 12.884], [-5.21, 4.217, 12.869], [-1.835, 9.763, 13.255], [1.059, 2.102, 13.469], [-3.119, 3.341, 13.663], [-4.494, 9.458, 13.863], [-3.775, 5.82, 13.938], [-2.799, 7.91, 14.646], [0.595, 6.322, 14.713], [-1.621, 5.015, 15.054], [0.166, 8.912, 15.019], [-1.16, 2.38, 15.127], [-5.244, 4.243, 15.114], [-5.634, 7.302, 15.25], [-0.088, 0.061, 15.237], [-2.213, 9.715, 15.907], [-1.378, 7.307, 16.36], [2.646, 5.669, 16.366], [-3.207, 3.449, 16.369], [-3.624, 6.147, 16.39], [0.231, 4.344, 16.588], [0.724, 6.545, 17.705], [-3.176, 8.351, 17.819], [-1.177, 2.508, 17.698], [-5.135, 4.472, 17.7], [-3.591, 11.018, 17.769], [0.076, 9.056, 17.65], [-5.522, 7.191, 17.823], [-1.768, 5.202, 17.774], [2.15, 8.154, 19.114], [-1.703, 10.028, 19.155], [0.207, 4.292, 19.112], [-3.651, 6.128, 19.094], [2.561, 5.548, 19.116], [-1.27, 7.384, 19.122], [0.672, 1.638, 19.151], [-3.207, 3.494, 19.03], [-3.65, 11.02, 20.469], [0.19, 9.076, 20.454], [-5.58, 7.167, 20.457], [-1.758, 5.206, 20.445], [0.677, 6.456, 20.446], [-3.182, 8.352, 20.455], [-1.232, 2.595, 20.458], [-5.067, 4.482, 20.465], [2.57, 5.499, 21.768], [-1.292, 7.398, 21.773], [0.673, 1.64, 21.827], [-3.187, 3.53, 21.806], [2.153, 8.134, 21.819], [-1.702, 10.021, 21.826], [0.209, 4.259, 21.809], [-3.646, 6.163, 21.809], [0.671, 6.458, 23.114], [-3.191, 8.367, 23.149], [-1.228, 2.575, 23.202], [-5.075, 4.475, 23.197], [-3.646, 11.017, 23.165], [0.197, 9.076, 23.176], [-5.576, 7.153, 23.155], [-1.749, 5.211, 23.144], [2.172, 8.112, 24.525], [-1.717, 10.012, 24.52], [0.242, 4.258, 24.431], [-3.651, 6.181, 24.455], [2.581, 5.515, 24.452], [-1.323, 7.441, 24.445], [0.7, 1.608, 24.579], [-3.212, 3.502, 24.584], [-3.656, 10.996, 25.938], [0.137, 9.07, 25.955], [-5.564, 7.161, 25.856], [-1.757, 5.234, 25.78], [0.607, 6.531, 25.693], [-3.21, 8.436, 25.976], [-1.22, 2.54, 25.916], [-5.119, 4.328, 26.074]]}, "structure_relaxed_in_r2scan": {"lattice_angstrom": [[3.846, 7.693, 0.0], [-7.693, 3.846, 0.0], [1.592, -1.073, 42.563]], "species": ["Ni", "Ni", "Ni", "Ni", "Ni", "Ni", "Ni", "Sb", "Sb", "Ni", "Sb", "Sb", "Si", "Si", "Ni", "Ni", "Si", "Ni", "Ni", "Ni", "Si", "Si", "Ni", "Ni", "Ni", "Ni", "Ni", "Si", "Si", "Ni", "Si", "Si", "Si", "Ni", "Si", "Si", "Si", "Si", "Si", "Si", "Si", "Si", "Si", "Si", "Si", "Si", "Si", "Si", "Si", "Si", "Si", "Si", "Si", "Si", "Si", "Si", "Si", "Si", "Si", "Si", "Si", "Si", "Si", "Si", "Si", "Si", "Si", "Si", "Si", "Si", "Si", "Si", "Si", "Si", "Si", "Si", "Si", "Si", "Si", "Si", "Si", "Si", "Si", "Si", "Si", "Si", "Si", "Si", "Si", "Si", "Si", "Si", "Si", "Si", "Si", "Si", "Si", "Si", "Si", "Si", "Si", "Si", "Si", "Si", "Si", "Si", "Si", "Si", "Si", "Ni", "Si", "Ni", "Ni", "Si", "Si", "Ni", "Si", "Ni", "Si", "Ni", "Ni", "Si", "Si", "Si", "Ni", "Ni", "Ni", "Ni", "Ni", "Si", "Ni", "Sb", "Sb", "Ni", "Ni", "Sb", "Sb", "Ni", "Ni", "Ni", "Ni", "Ni", "Ni", "Sb", "Sb", "Sb", "Sb", "Ni", "Ni", "Ni", "Ni", "Ni", "Ni", "Ni", "Ni", "Ni", "Ni", "Ni", "Ni", "Sb", "Sb", "Sb", "Sb", "Ni", "Ni", "Ni", "Ni", "Ni", "Ni", "Ni", "Ni", "Ni", "Ni", "Ni", "Ni", "Sb", "Sb", "Sb", "Sb", "Ni", "Ni", "Ni", "Ni", "Ni", "Ni", "Ni", "Ni", "Ni", "Ni", "Ni", "Ni", "Sb", "Sb", "Sb", "Sb", "Ni", "Ni", "Ni", "Ni"], "cartesian_positions_angstrom": [[-1.372, 5.464, -15.604], [-5.257, 7.127, -15.513], [-4.573, 4.532, -15.049], [-1.049, 2.617, -15.112], [-2.946, 11.033, -14.728], [-3.604, 2.266, -14.621], [2.268, 7.116, -14.354], [-0.237, 7.375, -14.517], [-4.066, 8.809, -14.242], [-2.392, 6.98, -13.134], [-6.443, 5.798, -13.802], [-2.147, 4.387, -13.629], [-5.146, 3.044, -13.153], [-2.021, 1.448, -13.227], [-4.28, 5.169, -12.501], [3.596, 7.819, -12.269], [1.427, 6.953, -12.251], [-0.538, 2.71, -12.213], [-0.317, 8.628, -12.302], [-2.933, 9.325, -12.142], [-4.083, 7.297, -11.611], [0.234, 4.48, -11.166], [-2.988, 3.024, -11.721], [2.316, 5.299, -11.077], [-1.961, 5.284, -11.155], [-6.067, 6.52, -11.046], [-5.222, 3.022, -10.908], [-1.798, 7.585, -10.973], [-3.656, 10.587, -10.276], [0.119, 6.556, -10.334], [-0.088, 1.439, -10.258], [-4.047, 4.868, -10.274], [0.137, 9.147, -10.065], [-3.44, 8.438, -9.623], [1.902, 5.834, -8.893], [-1.634, 5.711, -8.964], [-1.825, 1.855, -8.779], [-5.705, 5.766, -8.844], [-1.787, 9.784, -8.794], [-2.049, 7.653, -7.636], [-5.753, 7.733, -7.526], [-1.859, 3.84, -7.518], [1.936, 7.664, -7.422], [-5.77, 3.919, -7.376], [-0.068, 7.697, -6.176], [-3.795, 3.867, -6.118], [-3.863, 7.688, -6.128], [-7.698, 3.842, -6.065], [0.03, 3.838, -6.123], [0.0, 9.616, -4.76], [-3.846, 5.77, -4.76], [-3.846, 9.616, -4.76], [0.0, 1.923, -4.76], [0.0, 5.77, -4.76], [1.923, 5.77, -3.4], [-1.923, 1.923, -3.4], [-1.923, 5.77, -3.4], [-1.923, 9.616, -3.4], [-5.77, 5.77, -3.4], [1.923, 7.693, -2.04], [-1.923, 3.846, -2.04], [-1.923, 7.693, -2.04], [-5.77, 3.846, -2.04], [-5.77, 7.693, -2.04], [-3.846, 7.693, -0.68], [-7.693, 3.846, -0.68], [0.0, 3.846, -0.68], [0.0, 7.693, -0.68], [-3.846, 3.846, -0.68], [-3.846, 9.616, 0.68], [0.0, 1.923, 0.68], [0.0, 5.77, 0.68], [0.0, 9.616, 0.68], [-3.846, 5.77, 0.68], [-1.923, 5.77, 2.04], [-1.923, 9.616, 2.04], [-5.77, 5.77, 2.04], [1.923, 5.77, 2.04], [-1.923, 1.923, 2.04], [-1.923, 7.693, 3.4], [-5.77, 3.846, 3.4], [-5.77, 7.693, 3.4], [1.923, 7.693, 3.4], [-1.923, 3.846, 3.4], [0.0, 3.846, 4.76], [0.0, 7.693, 4.76], [-3.846, 3.846, 4.76], [-3.846, 7.693, 4.76], [-3.846, 11.539, 4.76], [-0.004, 5.77, 6.121], [0.013, 9.607, 6.107], [-3.835, 5.77, 6.119], [-3.831, 9.619, 6.127], [-0.031, 1.928, 6.134], [-5.774, 5.794, 7.451], [1.925, 5.826, 7.468], [-1.887, 9.557, 7.475], [-1.919, 5.75, 7.503], [-1.963, 1.927, 7.528], [-5.731, 3.822, 8.744], [-5.728, 7.756, 8.776], [-1.868, 7.644, 8.892], [-1.977, 3.845, 8.892], [1.844, 7.708, 8.92], [-3.813, 11.474, 10.106], [-3.828, 7.608, 10.188], [0.069, 3.917, 10.153], [-4.031, 4.124, 10.314], [-0.058, 7.261, 10.405], [1.717, 8.49, 11.247], [0.773, 1.912, 11.209], [-1.97, 3.618, 11.277], [-4.655, 5.936, 11.563], [-3.341, 9.665, 11.568], [-3.935, 2.129, 11.697], [0.04, 5.394, 11.816], [-2.199, 5.712, 12.289], [-3.301, 7.702, 12.468], [1.931, 4.094, 12.517], [-0.054, 0.081, 12.499], [-0.531, 7.656, 12.629], [1.605, 6.767, 12.75], [-1.196, 2.203, 12.874], [-5.216, 4.225, 12.877], [-1.818, 9.774, 13.241], [1.055, 2.101, 13.485], [-3.162, 3.289, 13.632], [-4.468, 9.449, 13.877], [-3.777, 5.797, 13.96], [-2.8, 7.903, 14.637], [0.576, 6.358, 14.72], [-1.626, 4.999, 15.048], [0.155, 8.92, 15.02], [-1.205, 2.369, 15.124], [-5.282, 4.264, 15.13], [-5.632, 7.306, 15.254], [-0.116, 0.058, 15.239], [-2.236, 9.708, 15.895], [-1.375, 7.304, 16.351], [2.619, 5.676, 16.383], [-3.228, 3.464, 16.348], [-3.62, 6.134, 16.386], [0.223, 4.349, 16.578], [0.705, 6.543, 17.726], [-3.185, 8.346, 17.816], [-1.192, 2.521, 17.698], [-5.143, 4.484, 17.709], [-3.582, 11.017, 17.741], [0.05, 9.068, 17.625], [-5.535, 7.18, 17.813], [-1.779, 5.203, 17.774], [2.145, 8.159, 19.098], [-1.719, 10.034, 19.144], [0.217, 4.294, 19.122], [-3.662, 6.122, 19.094], [2.575, 5.55, 19.1], [-1.275, 7.381, 19.117], [0.671, 1.638, 19.133], [-3.208, 3.48, 19.031], [-3.651, 11.027, 20.469], [0.187, 9.074, 20.45], [-5.581, 7.161, 20.461], [-1.753, 5.194, 20.437], [0.693, 6.455, 20.444], [-3.177, 8.336, 20.448], [-1.216, 2.587, 20.454], [-5.061, 4.482, 20.463], [2.568, 5.497, 21.76], [-1.29, 7.387, 21.772], [0.67, 1.647, 21.84], [-3.183, 3.529, 21.815], [2.148, 8.145, 21.809], [-1.713, 10.023, 21.823], [0.204, 4.264, 21.82], [-3.644, 6.158, 21.81], [0.676, 6.466, 23.117], [-3.197, 8.366, 23.134], [-1.241, 2.579, 23.216], [-5.084, 4.477, 23.196], [-3.668, 11.027, 23.17], [0.176, 9.087, 23.184], [-5.583, 7.161, 23.158], [-1.757, 5.208, 23.146], [2.161, 8.11, 24.521], [-1.738, 10.01, 24.527], [0.256, 4.266, 24.446], [-3.658, 6.184, 24.474], [2.6, 5.492, 24.463], [-1.33, 7.431, 24.437], [0.712, 1.612, 24.591], [-3.227, 3.509, 24.61], [-3.661, 10.997, 25.921], [0.135, 9.057, 25.936], [-5.561, 7.145, 25.872], [-1.748, 5.233, 25.769], [0.607, 6.53, 25.696], [-3.179, 8.439, 25.99], [-1.21, 2.554, 25.91], [-5.117, 4.33, 26.08]]}}], "notes_on_the_results": {"notes": ["in all of its cells the two crystals have mixed, so the interface isn't abrupt: the barrier there is that of the mixed layer found, and not of the contact's own crystal and face, and the interface energy includes the heat of that reaction, as far as this thin cell and short search let it go", "the search could add or remove atoms at the chemical potentials given, as if from a reservoir, and the interface energy includes what that gained; had the two crystals been their only source, with pure elements left over, the same cells would give −0.49 J/m², or less if those elements reacted in turn"]}, "run_times": ["structure search with the learned potential PET-MAD, 5 runs (132 to 223 atoms): 770 to 1,636 s each on 16 vCPUs (AMD EPYC).", "r²SCAN relaxation in our DFT code, 4 runs (132 to 223 atoms): 84 to 592 s each on 16 vCPUs (AMD EPYC).", "r²SCAN single point in our DFT code (223 atoms): 1,407 s on 60 vCPUs (AMD EPYC).", "r²SCAN single point in our DFT code, 2 runs (132 to 201 atoms): 195 to 301 s each on 16 vCPUs (AMD EPYC, Intel Xeon).", "r²SCAN single point in our DFT code (199 atoms): 336 s on 60 vCPUs (AMD EPYC)."]}